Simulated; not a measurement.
{"formula": "In5Sn2Bi4", "space_group": "P2/m", "property": "Bader charges", "method": {"name": "r²SCAN+rVV10, with Bader's analysis of the density", "program": "our DFT code", "known_error": "In our tests on over 100 crystals, our DFT code's and VASP's mean charges of an element differed by 0.01 e in the median, and by about 0.3 e at most, in perchlorates, where our DFT code's match a calculation with all the electrons."}, "notes": ["Sites are numbered by element in the order of the structure's list, and are given only where an element's atoms differ by 0.05 e or more.", "A Bader charge is not an oxidation state: in a salt it's usually smaller, and in an alloy it also counts how the atoms share the space.", "Our own script averages the atoms' charges, and gives any maximum of the density on a bond between two like atoms of a non-metal or metalloid to those atoms.", "Electrons between the atoms, as in an electride, count as an atom's unless the density has a maximum there.", "The values leave out spin–orbit coupling."], "caution": "The crystal's structure or ground state is in some doubt; see the notes after the results.", "structure": {"cell": {"a": 8.941, "b": 3.288, "c": 11.227, "beta": 93.04}, "sites": [["In", "1a", 0, 0, 0], ["In", "2m", 0.094, 0, 0.2553], ["In", "2m", 0.3719, 0, 0.7781], ["Sn", "2m", 0.3903, 0, 0.3913], ["Bi", "2n", 0.1372, 0.5, 0.5988], ["Bi", "2n", 0.3209, 0.5, 0.0111]], "relaxed_in": "r²SCAN+rVV10", "starting_structure": "a calculated one from the Alexandria database"}, "values": {"mean_charges_e": {"In": 0.16, "Sn": -0.04, "Bi": -0.17}, "charges_of_unlike_sites_e": {"In1": 0.07, "In2": 0.16, "In3": 0.19}, "mean_basin_volumes_Å3": {"In": 26.9, "Sn": 31.5, "Bi": 33.0}}, "ground_state": {"method": "r²SCAN+rVV10", "program": "our DFT code", "energy_above_hull_meV_per_atom": 112, "magnetic_order": "none"}, "notes_on_the_results": {"notes": ["The remaining notes are on the crystal's structure and ground state.", "The crystal's relaxation moved far from the starting structure."]}, "run_times": {"this_property": ["Our DFT code, r²SCAN+rVV10 single point with Bader charges (11 atoms, 300 k-points): 20 s on 16 vCPUs (AMD EPYC)."]}}